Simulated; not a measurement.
{"formula": "C3H5NO", "space_group": "P2_1/c", "property": "relaxed structure and formation energy", "method": {"name": "r²SCAN+rVV10", "program": "dft", "known_error": "On molecular and organic crystals with hydrogen in our tests, none with a Hubbard U, it put 14 formation energies 0.1 eV per atom below their measured enthalpies, and made volumes 5% too small, on average. Its competing phases and elements may have used any of our builds. Put on one zero, their energies agreed within 0.13 meV per atom in nine of ten, but about one magnetic run in fifty ended in another state."}, "notes": ["The hull is built from a list of measured and predicted phases of these elements, in the same method. Most of those were relaxed by a learned potential and then loosely by DFT, which in a few left the potential's cell as it was.", "The formation energy leaves out zero-point energy, which matters with so much hydrogen, and in our tests those of compounds rich in N–H bonds lay 0.06 to 0.19 eV per atom below their measured enthalpies.", "The cohesive energy is relative to free atoms, and not to free molecules.", "An organic compound can lie far above the hull and still keep, since its bonds change only over high barriers.", "The groups are judged by their atoms' distances, and leave out bonds to metals.", "A label such as C1 counts that element's sites, in the structure's order.", "The formation energy is relative to graphite, H₂ molecules, O₂ molecules and N₂ molecules.", "In a crystal of molecules, the gap in r²SCAN+rVV10 was typically 35 to 45% narrower than by G₀W₀ in our tests."], "structure": {"cell": {"a": 8.14, "b": 5.559, "c": 9.705, "beta": 122.32}, "sites": [["C", "4e", 0.1409, 0.1566, 0.3809], ["C", "4e", 0.2135, 0.5151, 0.9937], ["C", "4e", 0.3258, 0.7187, 0.9867], ["H", "4e", 0.0578, 0.1948, 0.8851], ["H", "4e", 0.1641, 0.1527, 0.2807], ["H", "4e", 0.1939, 0.512, 0.096], ["H", "4e", 0.3776, 0.6509, 0.7045], ["H", "4e", 0.4826, 0.4872, 0.6146], ["O", "4e", 0.3475, 0.7524, 0.3698], ["N", "4e", 0.4011, 0.629, 0.6123]], "relaxed_in": "r²SCAN+rVV10", "before_relaxation": {"source": "a measured one from the Crystallography Open Database", "space_group": "P2_1/c", "cell": {"a": 8.206, "b": 5.748, "c": 9.755, "beta": 120.2}, "sites": [["C", "4e", 0.1509, 0.136, 0.3751], ["C", "4e", 0.2174, 0.5222, 0.9871], ["C", "4e", 0.3248, 0.7263, 0.9826], ["H", "4e", 0.084, 0.2377, 0.8812], ["H", "4e", 0.1707, 0.122, 0.2896], ["H", "4e", 0.1965, 0.5058, 0.0719], ["H", "4e", 0.3729, 0.656, 0.6876], ["H", "4e", 0.4609, 0.508, 0.6129], ["O", "4e", 0.3491, 0.7373, 0.3687], ["N", "4e", 0.3924, 0.6328, 0.6072]]}}, "values": {"formation_energy_eV_per_atom": -0.3, "energy_above_hull_meV_per_atom": 173, "cohesive_energy_eV_per_atom": 4.54, "band_gap_eV": 4.06, "gap_is_direct": false, "least_direct_gap_eV": 4.07, "density_g_per_cm3": 1.27, "volume_Å3_per_atom": 9.28, "magnetic_order": "none", "covalent_groups_of_non_metals_per_formula_unit": {"C3H5NO": 1}, "dimensions_of_bonding": 0, "is_polar": false, "nearest_neighbours_Å": {"H–N": 1.02, "C–H": 1.08, "C–O": 1.25}, "neighbours": {"C1": "2 H at 1.08 and 1.09 Å (117° apart) and 1 C at 1.33 Å", "C2": "1 H at 1.09 Å and 2 C at 1.33 and 1.48 Å (C–C–C 122°)", "C3": "1 O at 1.25 Å, 1 N at 1.33 Å and 1 C at 1.48 Å", "H1, H2 and H3": "1 C at 1.08 to 1.09 Å", "H4 and H5": "1 N at 1.02 Å, facing 1 O at 1.83 to 1.87 Å (N–H···O 170 to 174°)", "O": "1 C at 1.25 Å", "N": "2 H at 1.02 Å (120° apart) and 1 C at 1.33 Å"}, "lowest_mixture_of_other_formulas": [{"formula": "NH3·H2O", "space_group": "Pbca", "share_of_atoms": 0.7, "formation_energy_eV_per_atom": -0.675}, {"formula": "C", "share_of_atoms": 0.3}], "energy_above_that_mixture_meV_per_atom": 173}, "measured": ["Measured at 113 K: a = 8.206 Å, b = 5.748 Å, c = 9.755 Å and β = 120.20° (Zhou et al., Acta Crystallographica E, 2007; COD 2213661). The relaxed volume is 6.7% smaller. In the measured cell, the relaxed fractional coordinates put every atom but H within 0.17 Å of its measured place, and every H within 0.35 Å. A measured place of H is often rough, above all where it was found with X-rays, which hardly see H and put it too near the atom that it is bonded to.", "Measured: volume 8.33 Å³/atom (diffraction).", "Measured: volume 9.04 Å³/atom (diffraction)."], "notes_on_the_results": {"notes": ["DFT reaches this structure both by itself and after a learned potential has taken the relaxation's first steps. No distortion of lower symmetry was looked for, except any that an order of spins or orbitals brings, so the crystal may be unstable against one.", "Its volume ends 7% smaller than in the measured structure from which it began. The calculation leaves out thermal and zero-point expansion.", "The strongest bonds, judged by their lengths, form separate C₃H₅ON groups, and the shortest contact between those is H–O at 1.83 Å. Between atoms other than H it is O–N at 2.83 Å.", "Another structure of this formula, a measured one (COD 4500780) in space group P-1, made of separate C₆H₁₀O₂N₂ molecules, lies 58 meV per atom below the crystal. That structure has a formation energy of −0.358 eV per atom and 7.9 Å³ per atom, and is listed with 40 atoms in its primitive cell. On its own mesh of k-points, that structure's gap is 4.8 eV in r²SCAN+rVV10.", "The relaxed crystal is itself among the listed phases, and the Materials Project or the COD lists a sample in its space group.", "No moments survive from a start with parallel spins.", "The band gap is indirect, from a point near k = (0, 0.44, 0) to a point near k = (0, 0.32, 0). At their nearest, the two edges' k-points lie 0.15 Å⁻¹ apart. The least direct gap lies at a point near k = (0, 0.34, 0). Here k is in the reciprocal axes of the conventional cell."]}, "run_times": {"relaxation_and_ground_state": ["The learned potential PET-MAD, first guess at the structure, which DFT may not use (40 atoms): 26 s on 4 vCPUs (AMD EPYC).", "r²SCAN+rVV10 single point, 2 runs (40 atoms, 24 k-points, spin-polarised): 11 to 13 s each on 16 vCPUs (Intel Xeon).", "r²SCAN+rVV10 relaxation, 5 runs (40 atoms): from 6 s (24 k-points, 2 steps) to 27 s (18 k-points, 11 steps) on 16 vCPUs, summing to 88 s.", "r²SCAN+rVV10 single point with band energies, 3 runs (40 atoms, 24 k-points): from 9 s (bands at 15 k-points) to 26 s (bands at 71 k-points) on 16 vCPUs (Intel Xeon), summing to 44 s.", "Together these used 43 vCPU-minutes."]}}